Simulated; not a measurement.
{"formula": "LiIn5I6", "space_group": "C2/m", "property": "relaxed structure and formation energy", "method": {"name": "r²SCAN+rVV10", "program": "our DFT code"}, "notes": ["A learned potential took the relaxation's first steps, and DFT finished it. No distortion of lower symmetry was looked for, except any that an order of spins or orbitals brings, so the crystal may be unstable against one.", "The values with spin–orbit coupling rest on a further run, with no atom moved. All the others leave it out. In our tests on six compounds, our DFT code and VASP differed by 0.01 eV per atom on average in the coupling's effect on the formation energy.", "The hull is built from a list of measured and predicted phases of these elements, in the same method. Most of those were relaxed by a learned potential and then loosely by DFT, which in a few left the potential's cell as it was.", "A label such as In1 counts that element's sites, in the structure's order.", "The formation energy is relative to bcc Li, fcc In and solid I₂.", "Our list of phases has no other structure of this formula, so none was compared.", "The gap of a halide in r²SCAN+rVV10 is typically 25 to 35% too narrow, by our tests."], "caution": "Some of these results are doubtful; see the notes after them.", "structure": {"cell": {"a": 8.608, "b": 12.348, "c": 8.394, "beta": 103.3}, "sites": [["Li", "2a", 0, 0, 0], ["In", "2d", 0, 0.5, 0.5], ["In", "4g", 0, 0.3628, 0], ["In", "4h", 0, 0.2016, 0.5], ["I", "4i", 0.1988, 0, 0.6988], ["I", "8j", 0.2017, 0.1615, 0.2017]], "relaxed_in": "r²SCAN+rVV10", "before_relaxation": {"source": "a calculated one from the Alexandria database", "space_group": "C2/m", "cell": {"a": 8.475, "b": 14.454, "c": 8.408, "beta": 109.46}, "sites": [["Li", "2a", 0, 0, 0], ["In", "2d", 0, 0.5, 0.5], ["In", "4g", 0, 0.3341, 0], ["In", "4h", 0, 0.1703, 0.5], ["I", "4i", 0.2262, 0, 0.7493], ["I", "8j", 0.2236, 0.1505, 0.2248]]}}, "values": {"formation_energy_eV_per_atom": -0.607, "energy_above_hull_meV_per_atom": 56, "cohesive_energy_eV_per_atom": 2.57, "band_gap_eV": 1.33, "gap_is_direct": false, "least_direct_gap_eV": 1.37, "density_g_per_cm3": 5.13, "volume_Å3_per_atom": 36.18, "magnetic_order": "none", "formation_energy_with_spin_orbit_eV_per_atom": -0.591, "band_gap_with_spin_orbit_eV": 1.27, "least_direct_gap_with_spin_orbit_eV": 1.32, "dimensions_of_bonding": 3, "is_polar": false, "nearest_neighbours_Å": {"Li–I": 2.92, "In–I": 3.25}, "neighbours": {"Li": "6 I (4 at 2.92 and 2 at 3.36 Å) [LiI₆ octahedron, uneven bonds, angles 84 to 96°]", "In1": "6 I (2 at 3.39 and 4 at 3.73 Å) and 2 In at 3.68 Å", "In2": "6 I (2 at 3.27, 2 at 3.40 and 2 at 3.60 Å) and 1 In at 3.39 Å", "In3": "6 I (2 at 3.25, 2 at 3.40 and 2 at 3.57 Å) and 1 In at 3.68 Å [InI₆ octahedron, angles 78 to 123°]", "I1": "5 In (2 at 3.25, 1 at 3.39 and 2 at 3.60 Å) and 1 Li at 3.36 Å", "I2": "1 Li at 2.92 Å and 5 In at 3.27 to 3.73 Å"}, "lowest_mixture_of_other_formulas": [{"formula": "InI", "space_group": "Cmcm", "share_of_atoms": 0.833, "formation_energy_eV_per_atom": -0.522, "structure_is_from": "the Materials Project"}, {"formula": "LiI", "space_group": "Fm-3m", "share_of_atoms": 0.167, "formation_energy_eV_per_atom": -1.365, "structure_is_from": "the Materials Project"}], "energy_above_that_mixture_meV_per_atom": 56}, "notes_on_the_results": {"notes": ["The crystal's relaxation moved far from the starting structure.", "Through its 6 I, Li shares edges with 12 In, and corners with 6 In. Through their 6 I, In1 and In3 each share edges with 2 Li and 10 In, and corners with 2 Li and 4 In (In–I–In 158 to 163°). Through its 6 I, In2 shares edges with 3 Li and 9 In, and corners with 6 In (In–I–In 158 to 163°).", "No moments survive from a start with parallel spins.", "The band gap is indirect, from a point near k = (0.22, 0, 0.22) to the zone-boundary point k = (0.5, 0.5, −0.5). The least direct gap lies at the zone-boundary point k = (0.5, 0.5, −0.5). Here k is in the reciprocal axes of the conventional cell."], "on_the_method": {"known_error": "On compounds with a large volume per atom in our tests, it missed measured formation enthalpies by 0.06 eV per atom and volumes by 1.7% on average. Its competing phases and elements may have used any of our builds. Put on one zero, their energies agreed within 0.13 meV per atom in nine of ten, but about one magnetic run in fifty ended in another state."}}, "run_times": {"relaxation_and_ground_state": ["The learned potential PET-MAD, first guess at the structure, which DFT may not use (12 atoms): 16 s on 4 vCPUs (AMD EPYC).", "Our DFT code, r²SCAN+rVV10 single point, 2 runs (12 atoms): 10 s (18 k-points) and 28 s (3×3×3 k-mesh, spin-polarised) on 4 vCPUs (Intel Xeon).", "Our DFT code, r²SCAN+rVV10 relaxation, 3 runs (12 atoms): from 7 s (3×3×3 k-mesh, 2 steps) to 20 s (3×3×3 k-mesh, 11 steps) on 16 vCPUs (Intel Xeon), summing to 39 s.", "Our DFT code, r²SCAN+rVV10 single point with band energies, 2 runs (12 atoms, 3×3×3 k-mesh): 16 s (bands at 77 k-points) and 16 s (bands at 52 k-points) on 16 vCPUs (Intel Xeon).", "Our DFT code, r²SCAN+rVV10 single point with band energies, 2 runs (12 atoms, 3×3×3 k-mesh, bands at 15 k-points): 16 s each on 4 vCPUs (Intel Xeon).", "Our DFT code, r²SCAN+rVV10+SOC single point with band energies (12 atoms, 18 k-points, bands at 10 k-points): 17 s on 16 vCPUs (Intel Xeon).", "Together these used 29 vCPU-minutes."]}}